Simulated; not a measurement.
{"formula": "C9H14N4O4", "space_group": "P2_1", "property": "relaxed structure and formation energy", "method": {"name": "r²SCAN+rVV10", "program": "dft", "known_error": "On molecular and organic crystals with hydrogen in our tests, none with a Hubbard U, it put 14 formation energies 0.1 eV per atom below their measured enthalpies, and made volumes 5% too small, on average. Its competing phases and elements may have used any of our builds. Put on one zero, their energies agreed within 0.13 meV per atom in nine of ten, but about one magnetic run in fifty ended in another state."}, "notes": ["The hull is built from a list of measured and predicted phases of these elements, in the same method. Most of those were relaxed by a learned potential and then loosely by DFT, which in a few left the potential's cell as it was.", "The formation energy leaves out zero-point energy, which matters with so much hydrogen, and in our tests those of compounds rich in N–H bonds lay 0.06 to 0.19 eV per atom below their measured enthalpies.", "The cohesive energy is relative to free atoms, and not to free molecules.", "An organic compound can lie far above the hull and still keep, since its bonds change only over high barriers.", "The groups are judged by their atoms' distances, and leave out bonds to metals.", "A label such as C1 counts that element's sites, in the structure's order.", "The formation energy is relative to graphite, H₂ molecules, O₂ molecules and N₂ molecules.", "Our list of phases has no other structure of this formula, so none was compared.", "In a crystal of molecules, the gap in r²SCAN+rVV10 was typically 35 to 45% narrower than by G₀W₀ in our tests."], "values": {"formation_energy_eV_per_atom": -0.317, "energy_above_hull_meV_per_atom": 224, "cohesive_energy_eV_per_atom": 4.6, "band_gap_eV": 3.51, "gap_is_direct": false, "least_direct_gap_eV": 3.53, "density_g_per_cm3": 1.61, "volume_Å3_per_atom": 8.07, "magnetic_order": "none", "covalent_groups_of_non_metals_per_formula_unit": {"C9H14N4O4": 1}, "dimensions_of_bonding": 0, "is_polar": true, "nearest_neighbours_Å": {"H–O": 0.98, "H–N": 1.02, "C–H": 1.08, "C–O": 1.24, "C–N": 1.29, "N–N": 1.35}, "neighbours": {"C1": "3 H (2 at 1.09 and 1 at 1.10 Å) and 1 C at 1.48 Å", "C2": "1 N at 1.29 Å and 2 C at 1.47 and 1.48 Å", "C3": "1 O at 1.24 Å, 1 N at 1.35 Å and 1 C at 1.47 Å", "C4": "3 N (1 at 1.33, 1 at 1.34 and 1 at 1.36 Å)", "C5 and C6": "1 H at 1.09 to 1.10 Å, 1 O at 1.42 to 1.44 Å and 2 C at 1.51 to 1.53 Å", "C7": "1 H at 1.08 Å, 1 O at 1.41 Å, 1 N at 1.48 Å and 1 C at 1.52 Å", "C8": "2 H at 1.09 and 1.10 Å (108° apart), 1 O at 1.42 Å and 1 C at 1.51 Å (O–C–C 112°)", "C9": "2 H at 1.09 Å (110° apart) and 2 C at 1.52 Å (C–C–C 105°)", "H1, H2, H4, H7, H8, H9, H10, H12, H13 and H14": "1 C at 1.08 to 1.10 Å", "H3": "1 N at 1.02 Å, facing 1 O at 2.01 Å (N–H···O 143°)", "H5": "1 O at 0.98 Å, facing 1 N at 1.84 Å (O–H···N 155°)", "H6": "1 N at 1.02 Å, facing 1 O at 1.88 Å (N–H···O 160°)", "H11": "1 O at 0.99 Å, facing 1 O at 1.68 Å (O–H···O 172°)", "O1 and O3": "1 H at 0.98 to 0.99 Å and 1 C at 1.42 Å", "O2": "1 C at 1.24 Å", "O4": "2 C at 1.41 and 1.44 Å (111° apart)", "N1": "2 C at 1.34 and 1.35 Å (120° apart)", "N2": "2 H at 1.02 Å (117° apart) and 1 C at 1.33 Å", "N3": "1 C at 1.29 Å and 1 N at 1.35 Å (C–N–N 119°)", "N4": "1 N at 1.35 Å and 2 C at 1.36 and 1.48 Å"}, "lowest_mixture_of_other_formulas": [{"formula": "NH4CH2O2N", "space_group": "Ibam", "share_of_atoms": 0.532, "formation_energy_eV_per_atom": -0.731, "structure_is_from": "the Materials Project"}, {"formula": "C", "share_of_atoms": 0.242}, {"formula": "NH3·H2O", "space_group": "Pbca", "share_of_atoms": 0.226, "formation_energy_eV_per_atom": -0.675}], "energy_above_that_mixture_meV_per_atom": 224}, "structure": {"cell": {"a": 8.467, "b": 7.519, "c": 8.936, "beta": 118.41}, "sites": [["C", "2a", 0.0397, -0.0028, 0.2725], ["C", "2a", 0.0705, 0.0028, 0.1223], ["C", "2a", 0.0828, 0.5104, 0.0503], ["C", "2a", 0.1248, 0.0059, 0.8489], ["C", "2a", 0.3663, 0.3547, 0.6799], ["C", "2a", 0.3724, 0.5516, 0.6379], ["C", "2a", 0.4572, 0, 0.0607], ["C", "2a", 0.4409, 0.2324, 0.5946], ["C", "2a", 0.4392, 0.6428, 0.8095], ["H", "2a", 0.0128, 0.6246, 0.7109], ["H", "2a", 0.0627, 0.3979, 0.7479], ["H", "2a", 0.0434, 0.0115, 0.6001], ["H", "2a", 0.1639, 0.9651, 0.387], ["H", "2a", 0.1817, 0.5875, 0.4035], ["H", "2a", 0.2761, 0.0067, 0.7179], ["H", "2a", 0.2274, 0.3174, 0.6428], ["H", "2a", 0.3237, 0.6784, 0.8263], ["H", "2a", 0.353, 0.2398, 0.4566], ["H", "2a", 0.4256, 0.7788, 0.3786], ["H", "2a", 0.4306, 0.5355, 0.254], ["H", "2a", 0.4689, 0.0143, 0.9456], ["H", "2a", 0.4679, 0.5682, 0.5898], ["H", "2a", 0.4801, 0.2606, 0.1753], ["O", "2a", 0.2028, 0.6202, 0.5182], ["O", "2a", 0.2386, 0.5154, 0.0704], ["O", "2a", 0.4488, 0.0523, 0.6473], ["O", "2a", 0.4685, 0.336, 0.8623], ["N", "2a", 0.0459, 0.5125, 0.1817], ["N", "2a", 0.1544, -0.0011, 0.7152], ["N", "2a", 0.2334, 0.0018, 0.1465], ["N", "2a", 0.2631, 0.0043, 0.011]], "relaxed_in": "r²SCAN+rVV10", "before_relaxation": {"source": "a measured one from the Crystallography Open Database", "space_group": "P2_1", "cell": {"a": 8.682, "b": 7.883, "c": 8.998, "beta": 118.09}, "sites": [["C", "2a", 0.0367, 0, 0.2742], ["C", "2a", 0.0673, 0.0085, 0.1248], ["C", "2a", 0.0821, 0.5089, 0.046], ["C", "2a", 0.1205, 0.0118, 0.8547], ["C", "2a", 0.3841, 0.3577, 0.6954], ["C", "2a", 0.3845, 0.5409, 0.6392], ["C", "2a", 0.4424, 0.0141, 0.0612], ["C", "2a", 0.4508, 0.2331, 0.6115], ["C", "2a", 0.451, 0.6409, 0.8019], ["H", "2a", 0.0117, 0.6056, 0.7141], ["H", "2a", 0.0434, 0.4096, 0.7406], ["H", "2a", 0.057, 0.0077, 0.626], ["H", "2a", 0.1453, 0.9794, 0.3736], ["H", "2a", 0.21, 0.5577, 0.428], ["H", "2a", 0.248, 0.0117, 0.732], ["H", "2a", 0.2646, 0.3263, 0.6687], ["H", "2a", 0.3546, 0.6843, 0.8169], ["H", "2a", 0.3779, 0.2394, 0.4904], ["H", "2a", 0.4315, 0.7645, 0.3635], ["H", "2a", 0.455, 0.5477, 0.272], ["H", "2a", 0.4577, 0.036, 0.9617], ["H", "2a", 0.4656, 0.5524, 0.5923], ["H", "2a", 0.4771, 0.2354, 0.1974], ["O", "2a", 0.2154, 0.5982, 0.5202], ["O", "2a", 0.2331, 0.5068, 0.0651], ["O", "2a", 0.4513, 0.0635, 0.6654], ["O", "2a", 0.4921, 0.352, 0.8745], ["N", "2a", 0.0462, 0.5108, 0.1768], ["N", "2a", 0.1511, 0.005, 0.7231], ["N", "2a", 0.2258, 0.0154, 0.1499], ["N", "2a", 0.2545, 0.0203, 0.0133]]}}, "measured": ["Measured at an unlisted temperature: a = 8.682 Å, b = 7.883 Å, c = 8.998 Å and β = 118.09° (Seela et al., Acta Crystallographica C, 2003; COD 2013299). The relaxed volume is 7.9% smaller. In the measured cell, the relaxed fractional coordinates put every atom but H within 0.23 Å of its measured place, and every H within 0.36 Å. A measured place of H is often rough, above all where it was found with X-rays, which hardly see H and put it too near the atom that it is bonded to."], "notes_on_the_results": {"notes": ["DFT reaches this structure both by itself and after a learned potential has taken the relaxation's first steps. No distortion of lower symmetry was looked for, except any that an order of spins or orbitals brings, so the crystal may be unstable against one.", "Its volume ends 8% smaller than in the measured structure from which it began. The calculation leaves out thermal and zero-point expansion.", "The strongest bonds, judged by their lengths, form separate C₉H₁₄O₄N₄ groups, and the shortest contact between those is H–O at 1.68 Å. Between atoms other than H it is O–O at 2.66 Å.", "No moments survive from a start with parallel spins.", "The band gap is indirect, from a point near k = (0.26, 0, 0.11) to Γ. At their nearest, the two edges' k-points lie 0.27 Å⁻¹ apart. The least direct gap lies at a point near k = (0.19, 0, 0.04). Here k is in the reciprocal axes of the conventional cell."]}, "run_times": {"relaxation_and_ground_state": ["The learned potential PET-MAD, first guess at the structure, which DFT may not use (62 atoms): 35 s on 4 vCPUs (AMD EPYC).", "r²SCAN+rVV10 single point, 2 runs (62 atoms, spin-polarised): 15 s (16 k-points) and 20 s (3×3×3 k-mesh) on 16 vCPUs (AMD EPYC).", "r²SCAN+rVV10 relaxation, 4 runs (62 atoms): from 13 s (3×3×3 k-mesh, 2 steps) to 37 s (90 k-points, 2 steps) on 16 vCPUs (AMD EPYC), summing to 2.0 min.", "r²SCAN+rVV10 single point with band energies, 3 runs (62 atoms, 3×3×3 k-mesh): from 11 s (bands at 10 k-points) to 36 s (bands at 74 k-points) on 16 vCPUs (AMD EPYC), summing to 61 s.", "Together these used 60 vCPU-minutes."]}}